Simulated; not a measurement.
{"material": "amorphous As₃₀Si₁₄Ge₅Se₅₁", "family": "selector and phase-change alloys", "design": {"base": "Se", "second": "Si", "second_percent": 14, "third": "As", "third_percent": 30, "fourth": "Ge", "fourth_percent": 5}, "nominal_atomic_percent": {"As": 30.0, "Ge": 5.0, "Se": 51.0, "Si": 14.0}, "method": "One cell of this glass, which learned potentials quenched from the melt and DFT then relaxed. One cell's values scatter about the glass's. The melts were cooled under a load, which was chosen to bring six trial glasses near their measured densities. So fast a quench leaves more disorder than a real glass has, and the composition may really crystallise or unmix. VASP then calculated the cells in r²SCAN+rVV10 at one k-point, without spin. A cell counts as relaxed if no force is over 0.15 eV/Å. A learned potential proposes how the ions follow a strain or a field, and directions in which it slides are pinned. That can leave one cell's modulus a fifth too high. The moduli are Voigt's averages, an upper bound. Neighbours are counted within 0.4 Å of the sum of their covalent radii but not across four-membered rings, and their means are over the atoms. The mean bond length averages each kind of bond's median. The formation energy is from the elements' crystals and molecules, whose runs had their own cutoff and k-meshes, with no correction. The electrons' responses are plain r²SCAN's. The spectrum is of independent electrons on a finer mesh, with the empty bands raised by HSE06's shift. Tauc's line is fitted where α is 100,000 to 400,000 per cm. The index is at 1550 nm, from that spectrum alone. The index leaves out the defects' absorption, below the Tauc gap or under 0.25 eV in r²SCAN. A nearly gapless cell's index can be a fifth from the others'.", "check_against_measurements": {"summary": "Against measurements on chalcogenide films and glasses, this method's mean error, and its root-mean-square error in a change, were: density 3% low and 4% (32 cases, and 1 with no value); Young's modulus 14% low and 20% (32 cases); index 7% high and 11% (18 cases); dielectric constant κ 4% high and 24% (8 cases, and 2 with no value); Tauc gap 22% low and 29% (27 cases). Over amorphous materials of all sorts, they were 1% high and 2% for 50 bond lengths, and 1% high and 13% for 53 coordination numbers. Between like materials the Tauc gap did no better than predicting no change. There were too few cases to judge dielectric constant κ. No formation energy or thermal conductivity was compared.", "properties": {"density": {"bar": "met", "least_change_taken_as_resolved": "10%"}, "Young's modulus": {"bar": "missed, with an error in a change of 20%, against a bar of 13% and 44% for predicting no change", "least_change_taken_as_resolved": "22%"}, "refractive index": {"bar": "missed, with an error in a change of 11%, against a bar of 3.5% and 22% for predicting no change", "least_change_taken_as_resolved": "13%"}, "mean bond length": {"bar": "missed, with an error in a change of 2.7% among films, against a bar of 2% and 22% for predicting no change", "least_change_taken_as_resolved": "4%"}, "mean coordination number": {"bar": "missed, with an error in a change of 13% (15% among films), against a bar of 10% and 69% for predicting no change", "least_change_taken_as_resolved": "17%"}}, "failed": {"Tauc gap, between like materials": "an error in a change of 29%, against a bar of 9% and 24% for predicting no change"}}, "atoms_in_the_cell": {"As": 30, "Ge": 5, "Se": 51, "Si": 14}, "density_g_per_cm3": 4.024, "youngs_modulus_gpa": 13.948, "mean_coordination": 2.68, "mean_bond_length_angstrom": 2.386, "formation_energy_ev_per_atom": -0.173, "static_dielectric_constant": 8.727, "refractive_index": 2.653, "tauc_gap_ev": 1.54, "bulk_modulus_gpa": 12.34, "shear_modulus_gpa": 5.317, "electronic_dielectric_constant": 6.625, "hse06_gap_between_levels_at_gamma_ev": 1.561, "failures": [], "structure_from_the_learned_potential": {"cubic_cell_side_angstrom": 14.231, "positions_angstrom": {"As": [[7.158, 11.353, 9.292], [5.494, 11.72, 5.915], [11.061, 2.142, 9.37], [0.731, 13.694, 2.422], [0.523, 8.221, 8.458], [13.369, 3.049, 8.936], [2.531, 2.337, 10.325], [13.491, 12.524, 5.599], [6.432, 9.923, 7.364], [9.806, 2.027, 6.127], [1.106, 9.885, 3.743], [3.049, 13.044, 2.953], [6.77, 11.722, 3.785], [10.786, 2.226, 13.283], [0.104, 12.162, 9.336], [9.027, 12.18, 0.306], [1.954, 11.08, 0.315], [3.532, 9.708, 13.225], [13.762, 4.772, 10.651], [13.748, 11.672, 3.293], [1.365, 11.153, 5.896], [2.729, 13.181, 5.39], [8.736, 6.292, 11.925], [1.919, 4.74, 9.969], [12.528, 9.378, 8.575], [4.542, 2.761, 13.397], [14.05, 7.629, 6.062], [0.301, 1.287, 10.137], [0.642, 0.22, 4.813], [3.087, 10.656, 2.504]], "Ge": [[7.877, 7.953, 10.323], [9.284, 13.939, 2.05], [14.125, 5.684, 2.704], [4.947, 6.448, 10.914], [2.288, 5.81, 3.473]], "Se": [[1.474, 12.7, 11.199], [10.834, 4.247, 0.468], [11.504, 10.042, 12.649], [4.549, 11.623, 12.138], [11.563, 0.48, 2.155], [4.49, 1.255, 1.088], [6.142, 9.149, 0.951], [12.177, 1.43, 5.775], [6.225, 1.37, 12.289], [11.75, 10.886, 2.204], [8.194, 6.532, 8.355], [3.252, 2.843, 6.97], [0.547, 14.193, 8.113], [5.73, 8.674, 11.004], [9.063, 9.974, 9.927], [8.587, 9.559, 6.312], [4.485, 6.324, 8.559], [6.636, 5.182, 12.08], [10.26, 3.428, 11.24], [11.454, 7.441, 9.562], [13.249, 2.106, 13.242], [0.322, 5.355, 0.335], [9.36, 7.666, 13.852], [9.843, 3.442, 4.109], [0.316, 9.325, 0.431], [6.73, 5.839, 1.938], [9.631, 13.332, 12.488], [5.561, 8.336, 4.547], [2.421, 1.911, 12.677], [12.162, 9.134, 6.195], [13.185, 5.494, 6.791], [6.287, 4.829, 5.744], [8.389, 13.062, 8.095], [6.681, 12.573, 0.304], [3.573, 3.812, 3.389], [2.959, 5.662, 11.968], [13.232, 12.881, 13.703], [12.398, 6.922, 3.293], [6.498, 1.231, 5.812], [3.474, 10.974, 8.416], [10.082, 3.712, 7.8], [2.146, 9.13, 11.342], [6.437, 3.208, 9.12], [12.05, 12.901, 10.037], [3.152, 7.288, 1.8], [9.18, 8.563, 2.982], [2.786, 6.365, 5.737], [4.825, 14.22, 8.644], [13.629, 3.089, 2.766], [8.863, 12.94, 4.185], [8.11, 1.663, 1.364]], "Si": [[11.656, 2.164, 3.702], [6.47, 0.612, 0.18], [6.394, 13.563, 7.092], [7.559, 9.511, 4.309], [12.8, 10.745, 0.158], [13.021, 3.72, 0.552], [5.324, 7.596, 2.404], [4.039, 4.439, 5.541], [6.366, 5.223, 8.02], [7.882, 7.709, 1.293], [2.989, 11.099, 10.527], [13.361, 6.362, 8.903], [5.27, 1.96, 7.62], [11.645, 12.272, 12.166]]}}, "structure_relaxed_by_dft": {"cubic_cell_side_angstrom": 14.263, "positions_angstrom": {"As": [[7.157, 11.357, 9.272], [5.468, 11.723, 5.861], [11.172, 2.24, 9.406], [0.742, 13.715, 2.455], [0.502, 8.321, 8.459], [13.485, 3.126, 8.941], [2.621, 2.445, 10.306], [13.536, 12.359, 5.555], [6.344, 9.916, 7.362], [9.835, 1.992, 6.233], [1.178, 9.839, 3.68], [3.024, 13.06, 3.066], [6.814, 11.766, 3.783], [10.741, 2.286, 13.265], [14.257, 12.246, 9.35], [9.03, 12.219, 0.381], [1.966, 11.086, 0.307], [3.514, 9.69, 13.226], [13.832, 4.84, 10.668], [13.851, 11.63, 3.234], [1.382, 10.995, 5.912], [2.694, 13.098, 5.506], [8.788, 6.357, 11.883], [1.965, 4.851, 9.96], [12.546, 9.482, 8.576], [4.508, 2.81, 13.548], [14.074, 7.703, 6.072], [0.397, 1.355, 10.156], [0.581, 0.145, 4.877], [3.143, 10.692, 2.485]], "Ge": [[7.896, 8.016, 10.285], [9.283, 13.943, 2.165], [14.19, 5.672, 2.712], [4.98, 6.533, 10.928], [2.319, 5.776, 3.437]], "Se": [[1.405, 12.704, 11.2], [10.846, 4.26, 0.469], [11.503, 10.091, 12.676], [4.496, 11.64, 12.146], [11.545, 0.493, 2.11], [4.364, 1.16, 1.092], [6.157, 9.085, 0.831], [12.194, 1.338, 5.776], [6.381, 1.587, 12.522], [11.801, 10.862, 2.22], [8.294, 6.438, 8.451], [3.262, 2.889, 7.006], [0.503, 0.017, 8.149], [5.761, 8.774, 10.971], [9.115, 10.006, 9.844], [8.505, 9.528, 6.304], [4.538, 6.366, 8.568], [6.67, 5.288, 12.107], [10.383, 3.59, 11.233], [11.506, 7.554, 9.643], [13.216, 2.093, 13.262], [0.302, 5.337, 0.337], [9.441, 7.627, 13.885], [9.814, 3.318, 4.184], [0.326, 9.332, 0.45], [6.785, 5.826, 1.919], [9.637, 13.362, 12.581], [5.528, 8.345, 4.452], [2.475, 1.91, 12.639], [12.155, 9.193, 6.18], [13.196, 5.573, 6.821], [6.312, 4.866, 5.771], [8.36, 13.063, 8.026], [6.685, 12.607, 0.261], [3.637, 3.795, 3.422], [3.02, 5.683, 11.988], [13.272, 12.885, 13.78], [12.504, 6.952, 3.362], [6.465, 1.23, 5.785], [3.514, 11.038, 8.442], [10.222, 3.767, 7.8], [2.11, 9.131, 11.348], [6.49, 3.193, 9.117], [12.05, 13.065, 10.142], [3.167, 7.213, 1.7], [9.192, 8.613, 2.949], [2.787, 6.397, 5.688], [4.806, 14.249, 8.627], [13.653, 3.06, 2.764], [8.946, 12.855, 4.275], [7.953, 1.59, 1.714]], "Si": [[11.674, 2.109, 3.724], [6.436, 0.619, 0.314], [6.355, 13.582, 7.046], [7.534, 9.514, 4.269], [12.824, 10.741, 0.154], [13.029, 3.7, 0.556], [5.331, 7.565, 2.317], [4.062, 4.476, 5.575], [6.409, 5.223, 8.055], [7.926, 7.705, 1.26], [2.936, 11.121, 10.533], [13.396, 6.454, 8.943], [5.284, 1.964, 7.62], [11.665, 12.33, 12.25]]}}, "run_times": ["melt and quench on a learned NEP in LAMMPS, and an anneal on PET-MAD-S 1.6, 6 runs (100 atoms): 694 to 1,333 s each on 4 vCPUs (AMD EPYC, Intel Xeon).", "r²SCAN+rVV10 relaxation in VASP, 6 runs (100 atoms): 571 to 1,698 s each on 16 vCPUs (AMD EPYC).", "r²SCAN response to a field in VASP, 4 runs (100 atoms): 1,388 to 2,291 s each on 16 vCPUs (AMD EPYC, Intel Xeon).", "r²SCAN+rVV10 force constants in VASP, 4 runs (100 atoms): 496 to 1,439 s each on 16 vCPUs (AMD EPYC, Intel Xeon).", "r²SCAN+rVV10 elastic constants in VASP, 5 runs (100 atoms): 811 to 2,071 s each on 16 vCPUs (AMD EPYC, Intel Xeon).", "HSE06 levels in VASP, 4 runs (100 atoms): 172 to 275 s each on 16 vCPUs (AMD EPYC, Intel Xeon).", "r²SCAN optical spectrum in VASP, 4 runs (100 atoms): 398 to 1,081 s each on 16 vCPUs (AMD EPYC).", "r²SCAN+rVV10 elastic constants in VASP, with no result: 959 s on 16 vCPUs (AMD EPYC)."]}